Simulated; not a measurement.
{"formula": "ScRh3B4", "space_group": "P6_3/m", "property": "optical response and colour of a metal", "method": {"name": "r²SCAN", "program": "dft", "known_error": "In our tests on 21 metals, its reflectance near 633 nm missed the measured one by 4 percentage points in the median, but by 19 to 28 in copper, TiN and AuAl₂, and in an earlier test by 38 in VN."}, "notes": ["The spectrum is that of independent particles, without local fields or spin–orbit coupling. The free electrons' damping isn't calculated, but taken as 0.1 eV. The transitions between bands are smeared by 0.1 eV, and their lifetimes, which would smooth peaks and dips, are left out.", "A reflectance is a flat surface's at normal incidence, and the colour is that of its mirror reflection in daylight. They and ε are means over polarisations. The film is free-standing and has that mean ε, and the sunlight is AM1.5G. The sphere is far smaller than the wavelength, and a value for a range is a mean over photon energy. The dip is the lowest clear local minimum from 390 to 750 nm, and its place is only rough.", "The lowest plasmon is taken as the first energy at which ε₁ rises through zero with an ε₂ under 2, or under 5 if that zero is sharp. The strongest peak of energy loss can lie far higher. Over 8 eV ε₁ often grazes zero, so the plasmon can be many eV wide, and another zero could have counted. Its energy hasn't been tested against measurement."], "values": {"unscreened_plasma_energy_of_free_electrons_eV": 1.89, "least_unscreened_plasma_energy_over_polarisations_eV": 1.43, "polarisation_of_plasmon_and_onset": "along c", "lowest_plasmon_eV": 11.28, "interband_onset_eV": null, "reflectance_percent": {"450 nm": 51, "550 nm": 53, "633 nm": 57, "650 nm": 58}, "permittivity_at_633_nm": {"ε1": 7.5, "ε2": 30}, "dip_in_reflectance": {"wavelength_nm": 490, "reflectance_percent": 48}, "interband_ε2": {"0.5 eV": 26, "0.75 eV": 13, "1 eV": 11, "1.25 eV": 13, "1.5 eV": 22, "2 eV": 28, "3 eV": 25, "5 eV": 9.4}, "colour_CIELAB": {"L*": 78, "a*": 3, "b*": 2, "C*": 4}, "sunlight_absorbed_by_an_opaque_piece_percent": 48, "daylight_through_a_10_nm_film_percent": 19, "width_of_hyperbolic_range_eV": 0.0, "absorption_of_a_small_sphere_in_water_um2_per_um3": {"400 to 700 nm": 9.2, "700 to 1350 nm": 2.0}, "mean_interband_ε2_from_800_to_2500_nm": 15}, "structure": {"cell": {"a": 7.689, "c": 3.29}, "sites": [["Sc", "2c", "1/3", "2/3", 0.25], ["Rh", "6h", 0.3321, 0.0814, 0.25], ["B", "2b", 0, 0, 0], ["B", "6h", 0.455, 0.408, 0.25]], "relaxed_in": "r²SCAN", "starting_structure": "a guess, made by putting other elements into another crystal's structure, and relaxing or resizing it with learned potentials"}, "ground_state": {"method": "r²SCAN", "program": "dft", "energy_above_hull_meV_per_atom": 0, "magnetic_order": "none"}, "notes_on_the_results": {"notes": ["The free electrons' plasma energy is 1.89 eV (1.4 across c and 2.6 along c). The plasmon is given for light polarised along c, where the crystal conducts best. That polarisation's ε₁ first rises through zero at 0.72 eV, but with an ε₂ of 8.9 that is too damped to count as a plasmon. The lowest zero that is sharp, or has little loss, is the plasmon at 11.28 eV.", "Up to 8 eV, the mean ε₂ of the transitions between bands has local peaks of 35 at 1.8 eV and 25 at 2.9 eV. For light polarised along c, the ε₂ of the transitions between bands is already over 1 at 0.3 eV, the lowest energy that is looked at, so no onset is given. A clear window, in which it stays under 1 just above the plasmon, is looked for only where the plasmon lies under 5 eV.", "At 633 nm, depending on the polarisation, it reflects 55% across c and 62% along c, a contrast of 7 points.", "The absorption of a small sphere of it in water has no strong, clear peak between 0.5 and 5 eV, but rises to 52 μm² per μm³ by 5 eV. The sphere's plasmon needs ε₁ near −3.5 and a small ε₂.", "From 3.05 eV to 3.68 eV, ε₁ is negative for one polarisation and positive for another, and that is the widest of several such stretches. But to count as hyperbolic it has to be larger in size than ε₂ in both, and no such range is 0.05 eV wide. Within that stretch it comes nearest at 3.42 eV, where ε is −2.9 + 18i across c and 2.9 + 17i along c."]}, "run_times": {"this_property": ["r²SCAN single point with independent-particle optics (16 atoms, 468 k-points, 172 bands, k·p interpolation between the k-points): 2.0 min on 4 vCPUs (AMD EPYC)."]}}